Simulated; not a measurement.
{"material": "amorphous PrYO₃ on Ge", "family": "amorphous insulators on silicon, germanium and other cubic channels", "design": {"channel": "Ge", "host": "Y", "guest": "Pr", "share": 0.5, "nitrogen": 0}, "what": "one periodic stack of amorphous PrYO₃ and Ge(001), with two interfaces", "formula": "Pr23Y23Ge88O85", "method": "A stack is periodic, with two abrupt interfaces on Ge(001), and has no native oxide, interlayer, hydrogen or fixed charge. The insulator has just enough extra anions to take the electrons of the faces' cut bonds. The insulator was melted and quenched between the faces by the learned potential PET-MAD, with every mass set to 25 u, under restraints that keep the channel whole, its back bonds free of anions, the anions apart and the film unpolarised. Then r²SCAN relaxed it for up to about eight steps at one k-point, with the channel's inner planes held, and lined up the two sides by the potentials at their atoms. The insulator's edges are medians over 6 cells of the glass alone, which PET-MAD quenched and r²SCAN relaxed. They are from PBE0 with 1/ε∞ of exact exchange, in one snapshot of PET-MAD's zero-point and 300 K vibrations. The channel's edges are HSE06's at r²SCAN's lattice, with the valence edge raised as spin–orbit coupling raises r²SCAN's. The code is our DFT code, but for the channel's lattice and spin–orbit shift and the glass's ε∞, which are VASP's.", "check_against_measurements": {"summary": "This method failed its check, against internal photoemission from one group on 12 channels and photoemission from seven groups on silicon. Between channels, a change in the insulator's conduction edge over the channel's valence edge was 0.68 eV off (root mean square), where 0.5 was allowed and predicting no change gives 0.70. A change of insulator was 0.69 eV off for electrons, against 0.64, and 0.87 for holes, against 0.92. Without silica, both were about twice as far off as predicting no change. Against internal photoemission, the conduction edges of insulators other than silica lay 0.5 eV too low on silicon, on average, and 0.5 eV too high on germanium. Barriers for holes were 0.7 eV too high on average, and Al₂O₃'s and HfO₂'s on silicon 0.9 to 2.3 eV too high. Nine of the alloy channels weren't compared, SiGe among them. The channel's gap, which the barrier for electrons subtracts, is unchecked, as are the density, the permittivity and the bonds.", "properties": {}}, "known_limit": "Where our DFT code holds a lanthanide's 4f shell in the core, it uses pslibrary's PAW files with an added f projector. That projector was set by agreement with VASP, so a repeat in VASP isn't wholly independent.", "caveats": ["The potential feels no long-range field, and it sets where the ions near the interface end up, and so the interface's dipole. Melting eight pairs again in r²SCAN moved their mean barriers by up to 0.7 eV, and the standard errors leave that out.", "A stack has a gap if r²SCAN gives it over 0.3 eV at its one k-point. The others are averaged in, and the mean is unsound if they are the majority.", "The learned potential treated Pr as La. DFT has Pr with its 4f shell in the core, so the edges leave out any 4f levels.", "By our own rule, a cell is partly crystallised if its cations' strongest Bragg peak is over half a perfect crystal's. Glassy ones have 0.15 to 0.4 of it, and some lie between.", "The hybrid's gaps of these glasses can miss those of real films by about 2 eV either way. Silica's is 9.9 eV against a measured 8.9 (Afanas'ev and Stesmans, 2000)."], "this_stack": {"electron_barrier_ev": 3.022, "hole_barrier_ev": 1.745, "r2scan_gap_at_one_k_point_ev": 0.976}, "mean_of_all_stacks": {"electron_barrier_ev": 2.658, "hole_barrier_ev": 2.106, "percent_with_a_gap": 90.0}, "partly_crystallised": false, "strongest_bragg_peak_of_the_cations": 0.475, "mean_atom_of_the_channel_faces": {"bonds_to_insulator_anions": 2.0, "bonds_to_insulator_cations": 0.0, "bonds_along_the_face": 0.0, "share_with_under_four_bonds": 0.0}, "largest_force_left_ev_angstrom": 0.048, "quench_ps": 13.8, "structure_from_learned_potential": {"lattice_angstrom": [[11.361, 0.0, 0.0], [0.0, 11.361, 0.0], [0.0, 0.0, 33.652]], "sites_fractional": [["Ge", 0.017, 0.0317, 0.4238], ["Ge", 0.2433, 0.2269, 0.4153], ["Ge", 0.9821, 0.4827, 0.4249], ["Ge", 0.2692, 0.7763, 0.4203], ["Ge", 0.4956, 0.9846, 0.4197], ["Ge", 0.7744, 0.271, 0.4234], ["Ge", 0.5289, 0.5158, 0.4281], ["Ge", 0.7407, 0.7368, 0.4183], ["Ge", 0.1222, 0.3746, 0.3809], ["Ge", 0.3829, 0.118, 0.3759], ["Ge", 0.1226, 0.8821, 0.3802], ["Ge", 0.3792, 0.6197, 0.3846], ["Ge", 0.6305, 0.3785, 0.382], ["Ge", 0.8789, 0.1335, 0.3798], ["Ge", 0.6293, 0.8731, 0.3774], ["Ge", 0.8788, 0.6194, 0.3798], ["Ge", 0.0019, 0.2531, 0.3369], ["Ge", 0.249, 0.9989, 0.3362], ["Ge", 0.0008, 0.7512, 0.3388], ["Ge", 0.2508, 0.5005, 0.3401], ["Ge", 0.5051, 0.2547, 0.3384], ["Ge", 0.7543, 0.0039, 0.3383], ["Ge", 0.4976, 0.7466, 0.3384], ["Ge", 0.7505, 0.4999, 0.3376], ["Ge", 0.125, 0.125, 0.2954], ["Ge", 0.375, 0.375, 0.2954], ["Ge", 0.125, 0.625, 0.2954], ["Ge", 0.375, 0.875, 0.2954], ["Ge", 0.625, 0.125, 0.2954], ["Ge", 0.875, 0.375, 0.2954], ["Ge", 0.625, 0.625, 0.2954], ["Ge", 0.875, 0.875, 0.2954], ["Ge", 0.0, 0.0, 0.2532], ["Ge", 0.25, 0.25, 0.2532], ["Ge", 0.0, 0.5, 0.2532], ["Ge", 0.25, 0.75, 0.2532], ["Ge", 0.5, 0.0, 0.2532], ["Ge", 0.75, 0.25, 0.2532], ["Ge", 0.5, 0.5, 0.2532], ["Ge", 0.75, 0.75, 0.2532], ["Ge", 0.125, 0.375, 0.211], ["Ge", 0.375, 0.125, 0.211], ["Ge", 0.125, 0.875, 0.211], ["Ge", 0.375, 0.625, 0.211], ["Ge", 0.625, 0.375, 0.211], ["Ge", 0.875, 0.125, 0.211], ["Ge", 0.625, 0.875, 0.211], ["Ge", 0.875, 0.625, 0.211], ["Ge", 0.0, 0.25, 0.1688], ["Ge", 0.25, 0.0, 0.1688], ["Ge", 0.0, 0.75, 0.1688], ["Ge", 0.25, 0.5, 0.1688], ["Ge", 0.5, 0.25, 0.1688], ["Ge", 0.75, 0.0, 0.1688], ["Ge", 0.5, 0.75, 0.1688], ["Ge", 0.75, 0.5, 0.1688], ["Ge", 0.125, 0.125, 0.1266], ["Ge", 0.375, 0.375, 0.1266], ["Ge", 0.125, 0.625, 0.1266], ["Ge", 0.375, 0.875, 0.1266], ["Ge", 0.625, 0.125, 0.1266], ["Ge", 0.875, 0.375, 0.1266], ["Ge", 0.625, 0.625, 0.1266], ["Ge", 0.875, 0.875, 0.1266], ["Ge", 0.9992, 0.9976, 0.0823], ["Ge", 0.2551, 0.2496, 0.0842], ["Ge", 0.9972, 0.4989, 0.0846], ["Ge", 0.2451, 0.7552, 0.0828], ["Ge", 0.5022, 0.9986, 0.0824], ["Ge", 0.7502, 0.2518, 0.0836], ["Ge", 0.4984, 0.4984, 0.084], ["Ge", 0.7495, 0.7541, 0.0824], ["Ge", 0.1223, 0.371, 0.044], ["Ge", 0.3819, 0.1282, 0.0409], ["Ge", 0.1174, 0.8718, 0.0367], ["Ge", 0.3764, 0.6302, 0.0433], ["Ge", 0.618, 0.3692, 0.0413], ["Ge", 0.8742, 0.1263, 0.0409], ["Ge", 0.6292, 0.8811, 0.0368], ["Ge", 0.8692, 0.6194, 0.042], ["Ge", 0.0257, 0.2273, 0.9996], ["Ge", 0.2457, 0.0139, 0.001], ["Ge", 0.0012, 0.7195, 0.9956], ["Ge", 0.2281, 0.5182, 0.0051], ["Ge", 0.513, 0.2399, 0.9936], ["Ge", 0.7335, 0.0332, 0.9948], ["Ge", 0.52, 0.7299, 0.9988], ["Ge", 0.7307, 0.5055, 0.0009], ["O", 0.3346, 0.2385, 0.7254], ["O", 0.9244, 0.1071, 0.8793], ["O", 0.2523, 0.4365, 0.5514], ["O", 0.9908, 0.8937, 0.829], ["O", 0.2033, 0.7721, 0.467], ["O", 0.5412, 0.0358, 0.4666], ["Pr", 0.5522, 0.9912, 0.6687], ["O", 0.594, 0.8187, 0.6208], ["O", 0.4006, 0.0113, 0.6263], ["O", 0.7886, 0.4515, 0.956], ["Pr", 0.926, 0.9013, 0.9033], ["O", 0.8076, 0.0908, 0.5432], ["O", 0.9501, 0.9978, 0.47], ["O", 0.9865, 0.5834, 0.7067], ["O", 0.388, 0.8828, 0.7121], ["O", 0.9394, 0.7215, 0.9475], ["O", 0.63, 0.6372, 0.4388], ["Y", 0.0133, 0.941, 0.7638], ["O", 0.8211, 0.3859, 0.7181], ["Pr", 0.4843, 0.0906, 0.8687], ["O", 0.7844, 0.7575, 0.8746], ["O", 0.9584, 0.9824, 0.5971], ["O", 0.0403, 0.4977, 0.6164], ["O", 0.5325, 0.5132, 0.6361], ["Y", 0.1391, 0.5735, 0.913], ["O", 0.1537, 0.4045, 0.884], ["O", 0.3283, 0.9737, 0.9601], ["Pr", 0.2273, 0.2679, 0.9285], ["O", 0.1463, 0.1296, 0.9832], ["Y", 0.8336, 0.5642, 0.7475], ["O", 0.609, 0.0754, 0.7323], ["Pr", 0.333, 0.4039, 0.6842], ["O", 0.5103, 0.5608, 0.815], ["O", 0.8138, 0.013, 0.9512], ["Y", 0.1444, 0.6115, 0.7523], ["Y", 0.6644, 0.4452, 0.831], ["O", 0.2883, 0.1498, 0.88], ["O", 0.8359, 0.3935, 0.8661], ["O", 0.8294, 0.0468, 0.7775], ["O", 0.4465, 0.0811, 0.8046], ["Pr", 0.1644, 0.3645, 0.5014], ["O", 0.9905, 0.5988, 0.8728], ["Y", 0.8189, 0.5747, 0.9042], ["O", 0.6365, 0.1503, 0.9752], ["O", 0.6757, 0.0568, 0.6184], ["O", 0.3015, 0.7251, 0.7801], ["Y", 0.3508, 0.1442, 0.584], ["O", 0.5041, 0.4342, 0.7257], ["Pr", 0.4591, 0.6322, 0.7533], ["Pr", 0.2721, 0.9774, 0.4974], ["Pr", 0.7321, 0.2348, 0.6065], ["O", 0.1276, 0.3278, 0.6761], ["O", 0.7697, 0.9318, 0.6949], ["Pr", 0.4593, 0.5383, 0.9287], ["O", 0.4477, 0.8892, 0.8692], ["O", 0.3059, 0.6489, 0.9002], ["Y", 0.9561, 0.4236, 0.6697], ["O", 0.9877, 0.5735, 0.7907], ["Pr", 0.9119, 0.7782, 0.6861], ["O", 0.1222, 0.6198, 0.9823], ["Pr", 0.0186, 0.1054, 0.546], ["Pr", 0.8015, 0.1663, 0.7126], ["Y", 0.7468, 0.0078, 0.4908], ["Pr", 0.8096, 0.2346, 0.9199], ["Y", 0.315, 0.8425, 0.9125], ["O", 0.1646, 0.4212, 0.7755], ["O", 0.1345, 0.907, 0.8989], ["Pr", 0.4431, 0.4723, 0.576], ["O", 0.8594, 0.7851, 0.7603], ["Y", 0.651, 0.4325, 0.6828], ["O", 0.6132, 0.6039, 0.9829], ["Pr", 0.0088, 0.7676, 0.4892], ["Y", 0.7684, 0.9188, 0.5904], ["Y", 0.359, 0.912, 0.7753], ["Y", 0.041, 0.0785, 0.6507], ["Pr", 0.6204, 0.6936, 0.5147], ["O", 0.2544, 0.7736, 0.6149], ["O", 0.7953, 0.7989, 0.4623], ["O", 0.3929, 0.9785, 0.546], ["O", 0.8821, 0.3715, 0.4432], ["Y", 0.2417, 0.7945, 0.6817], ["O", 0.3799, 0.885, 0.4356], ["O", 0.1411, 0.1237, 0.4406], ["O", 0.4534, 0.3024, 0.95], ["O", 0.1838, 0.0221, 0.7843], ["Y", 0.9082, 0.7184, 0.8233], ["O", 0.2842, 0.6052, 0.704], ["Pr", 0.1196, 0.0637, 0.8495], ["O", 0.0203, 0.3248, 0.5493], ["O", 0.7069, 0.5851, 0.561], ["Y", 0.4188, 0.8376, 0.5897], ["O", 0.0765, 0.8821, 0.6566], ["O", 0.6767, 0.1785, 0.8714], ["O", 0.7916, 0.4492, 0.6286], ["O", 0.8969, 0.2114, 0.6479], ["O", 0.5539, 0.8144, 0.7829], ["O", 0.0097, 0.0904, 0.7171], ["O", 0.6251, 0.5501, 0.8891], ["O", 0.7495, 0.598, 0.8075], ["Y", 0.1514, 0.3476, 0.6031], ["O", 0.1093, 0.909, 0.5335], ["Pr", 0.9064, 0.519, 0.569], ["O", 0.7113, 0.2034, 0.4649], ["Y", 0.7067, 0.9131, 0.7557], ["O", 0.0049, 0.2821, 0.9515], ["O", 0.1008, 0.7983, 0.7306], ["O", 0.3403, 0.3309, 0.6184], ["O", 0.5172, 0.4601, 0.4766], ["O", 0.6469, 0.2454, 0.6695], ["Pr", 0.5808, 0.73, 0.8464], ["Pr", 0.1455, 0.2345, 0.7491], ["Pr", 0.5081, 0.2277, 0.7596], ["O", 0.7221, 0.6234, 0.6946], ["O", 0.0119, 0.2365, 0.8106], ["O", 0.5024, 0.2681, 0.5532], ["O", 0.4576, 0.7413, 0.9514], ["O", 0.9944, 0.6905, 0.5475], ["O", 0.6901, 0.2936, 0.7917], ["O", 0.6949, 0.8722, 0.5327], ["Pr", 0.5094, 0.2499, 0.4886], ["O", 0.0392, 0.5415, 0.4688], ["O", 0.1522, 0.1501, 0.6031], ["Y", 0.0714, 0.8153, 0.5931], ["O", 0.2685, 0.4648, 0.9573], ["Y", 0.6818, 0.6471, 0.6263], ["O", 0.4628, 0.6768, 0.5534], ["Y", 0.037, 0.4231, 0.8304], ["Y", 0.8232, 0.1817, 0.8238], ["O", 0.2325, 0.1656, 0.5246], ["O", 0.8555, 0.7485, 0.6184], ["O", 0.3227, 0.2924, 0.4543]]}, "structure_after_r2scan": {"lattice_angstrom": [[11.361, 0.0, 0.0], [0.0, 11.361, 0.0], [0.0, 0.0, 33.652]], "sites_fractional": [["Ge", 0.0129, 0.0287, 0.4239], ["Ge", 0.2426, 0.2247, 0.4172], ["Ge", 0.9818, 0.4807, 0.4239], ["Ge", 0.266, 0.78, 0.4204], ["Ge", 0.4905, 0.9849, 0.4205], ["Ge", 0.7726, 0.2704, 0.4233], ["Ge", 0.5303, 0.5178, 0.4268], ["Ge", 0.7396, 0.735, 0.4191], ["Ge", 0.1241, 0.3729, 0.3815], ["Ge", 0.3818, 0.1198, 0.3765], ["Ge", 0.1206, 0.8817, 0.3799], ["Ge", 0.3776, 0.6228, 0.3856], ["Ge", 0.631, 0.3795, 0.3815], ["Ge", 0.8771, 0.1326, 0.3799], ["Ge", 0.6272, 0.8729, 0.3789], ["Ge", 0.8771, 0.6191, 0.3797], ["Ge", 0.002, 0.2525, 0.3369], ["Ge", 0.2487, 0.9997, 0.3363], ["Ge", 0.9999, 0.7502, 0.3381], ["Ge", 0.2515, 0.5009, 0.34], ["Ge", 0.5045, 0.2545, 0.3379], ["Ge", 0.7524, 0.0023, 0.3382], ["Ge", 0.4974, 0.7467, 0.3386], ["Ge", 0.7508, 0.4999, 0.3368], ["Ge", 0.125, 0.125, 0.2954], ["Ge", 0.375, 0.375, 0.2954], ["Ge", 0.125, 0.625, 0.2954], ["Ge", 0.375, 0.875, 0.2954], ["Ge", 0.625, 0.125, 0.2954], ["Ge", 0.875, 0.375, 0.2954], ["Ge", 0.625, 0.625, 0.2954], ["Ge", 0.875, 0.875, 0.2954], ["Ge", 0.0, 0.0, 0.2532], ["Ge", 0.25, 0.25, 0.2532], ["Ge", 0.0, 0.5, 0.2532], ["Ge", 0.25, 0.75, 0.2532], ["Ge", 0.5, 0.0, 0.2532], ["Ge", 0.75, 0.25, 0.2532], ["Ge", 0.5, 0.5, 0.2532], ["Ge", 0.75, 0.75, 0.2532], ["Ge", 0.125, 0.375, 0.211], ["Ge", 0.375, 0.125, 0.211], ["Ge", 0.125, 0.875, 0.211], ["Ge", 0.375, 0.625, 0.211], ["Ge", 0.625, 0.375, 0.211], ["Ge", 0.875, 0.125, 0.211], ["Ge", 0.625, 0.875, 0.211], ["Ge", 0.875, 0.625, 0.211], ["Ge", 0.0, 0.25, 0.1688], ["Ge", 0.25, 0.0, 0.1688], ["Ge", 0.0, 0.75, 0.1688], ["Ge", 0.25, 0.5, 0.1688], ["Ge", 0.5, 0.25, 0.1688], ["Ge", 0.75, 0.0, 0.1688], ["Ge", 0.5, 0.75, 0.1688], ["Ge", 0.75, 0.5, 0.1688], ["Ge", 0.125, 0.125, 0.1266], ["Ge", 0.375, 0.375, 0.1266], ["Ge", 0.125, 0.625, 0.1266], ["Ge", 0.375, 0.875, 0.1266], ["Ge", 0.625, 0.125, 0.1266], ["Ge", 0.875, 0.375, 0.1266], ["Ge", 0.625, 0.625, 0.1266], ["Ge", 0.875, 0.875, 0.1266], ["Ge", 0.9996, 0.9969, 0.0833], ["Ge", 0.2544, 0.2494, 0.0848], ["Ge", 0.9955, 0.5001, 0.0849], ["Ge", 0.2467, 0.7531, 0.0838], ["Ge", 0.5026, 0.998, 0.0834], ["Ge", 0.7509, 0.2511, 0.084], ["Ge", 0.4998, 0.4971, 0.0847], ["Ge", 0.7495, 0.7534, 0.0828], ["Ge", 0.1194, 0.3691, 0.0452], ["Ge", 0.3821, 0.1271, 0.0422], ["Ge", 0.1205, 0.8722, 0.0387], ["Ge", 0.3746, 0.6251, 0.0441], ["Ge", 0.6211, 0.3706, 0.0415], ["Ge", 0.8751, 0.125, 0.0417], ["Ge", 0.6274, 0.8795, 0.0373], ["Ge", 0.869, 0.6213, 0.0415], ["Ge", 0.0245, 0.2267, 1.0], ["Ge", 0.2459, 0.0133, 0.0026], ["Ge", 0.0079, 0.7236, 0.9982], ["Ge", 0.2256, 0.5129, 0.0063], ["Ge", 0.5135, 0.2385, 0.9954], ["Ge", 0.7344, 0.0311, 0.9961], ["Ge", 0.5152, 0.7271, 0.0006], ["Ge", 0.73, 0.5077, 0.9998], ["O", 0.323, 0.2229, 0.7241], ["O", 0.9194, 0.0978, 0.8796], ["O", 0.241, 0.4287, 0.5536], ["O", 0.981, 0.8853, 0.8295], ["O", 0.1947, 0.7743, 0.4661], ["O", 0.5414, 0.0399, 0.466], ["Pr", 0.5388, 0.9729, 0.6678], ["O", 0.5786, 0.8062, 0.622], ["O", 0.3843, 0.0011, 0.6259], ["O", 0.7821, 0.4528, 0.9548], ["Pr", 0.9188, 0.8935, 0.9021], ["O", 0.7924, 0.0878, 0.5442], ["O", 0.9457, 0.9964, 0.47], ["O", 0.9717, 0.5672, 0.7091], ["O", 0.3794, 0.8624, 0.7101], ["O", 0.9538, 0.7416, 0.9508], ["O", 0.6272, 0.6395, 0.4407], ["Y", 0.0022, 0.9306, 0.7634], ["O", 0.8087, 0.3699, 0.7207], ["Pr", 0.477, 0.0718, 0.864], ["O", 0.7769, 0.7455, 0.8745], ["O", 0.9433, 0.9678, 0.598], ["O", 0.0286, 0.4881, 0.6204], ["O", 0.5167, 0.5004, 0.6394], ["Y", 0.1289, 0.5618, 0.9143], ["O", 0.1529, 0.3939, 0.885], ["O", 0.3208, 0.9695, 0.961], ["Pr", 0.2275, 0.2586, 0.929], ["O", 0.1494, 0.133, 0.9859], ["Y", 0.8233, 0.5493, 0.7505], ["O", 0.6006, 0.0508, 0.7299], ["Pr", 0.325, 0.3918, 0.6847], ["O", 0.5026, 0.551, 0.8107], ["O", 0.8093, 0.0074, 0.9521], ["Y", 0.1359, 0.5993, 0.752], ["Y", 0.6373, 0.4269, 0.8301], ["O", 0.2854, 0.1381, 0.8803], ["O", 0.8085, 0.3682, 0.868], ["O", 0.8181, 0.0351, 0.7774], ["O", 0.4365, 0.064, 0.8], ["Pr", 0.1493, 0.3564, 0.5038], ["O", 0.981, 0.5826, 0.8744], ["Y", 0.7996, 0.5492, 0.8962], ["O", 0.638, 0.15, 0.9777], ["O", 0.6624, 0.0415, 0.6191], ["O", 0.2894, 0.7137, 0.7787], ["Y", 0.3342, 0.1344, 0.5851], ["O", 0.4928, 0.4205, 0.7272], ["Pr", 0.4498, 0.6243, 0.7498], ["Pr", 0.2494, 0.9774, 0.497], ["Pr", 0.719, 0.2233, 0.6079], ["O", 0.1171, 0.3183, 0.6794], ["O", 0.774, 0.9199, 0.6953], ["Pr", 0.4487, 0.5379, 0.9321], ["O", 0.4442, 0.8725, 0.8702], ["O", 0.2939, 0.6436, 0.9031], ["Y", 0.9433, 0.4077, 0.6722], ["O", 0.9824, 0.5611, 0.7918], ["Pr", 0.9032, 0.759, 0.6865], ["O", 0.1206, 0.6154, 0.9848], ["Pr", 0.0038, 0.099, 0.5491], ["Pr", 0.7903, 0.1466, 0.7119], ["Y", 0.7395, 0.0018, 0.4923], ["Pr", 0.8015, 0.2185, 0.9193], ["Y", 0.3047, 0.8375, 0.9127], ["O", 0.1599, 0.4098, 0.7761], ["O", 0.1281, 0.905, 0.8982], ["Pr", 0.4339, 0.4592, 0.5778], ["O", 0.8471, 0.7655, 0.7619], ["Y", 0.6404, 0.4182, 0.6849], ["O", 0.6074, 0.6023, 0.984], ["Pr", 0.0019, 0.7579, 0.4898], ["Y", 0.7554, 0.9039, 0.592], ["Y", 0.3464, 0.8991, 0.7727], ["Y", 0.0265, 0.0605, 0.6514], ["Pr", 0.6125, 0.6778, 0.5167], ["O", 0.2429, 0.7652, 0.6136], ["O", 0.8007, 0.7943, 0.4623], ["O", 0.3757, 0.9743, 0.5454], ["O", 0.8814, 0.3706, 0.4423], ["Y", 0.2298, 0.7785, 0.6801], ["O", 0.3714, 0.8915, 0.4372], ["O", 0.1406, 0.1165, 0.4394], ["O", 0.4473, 0.3008, 0.9534], ["O", 0.1724, 0.0111, 0.783], ["Y", 0.9036, 0.7068, 0.8242], ["O", 0.2738, 0.5919, 0.7032], ["Pr", 0.1117, 0.0569, 0.8482], ["O", 0.0024, 0.3223, 0.5519], ["O", 0.6891, 0.5642, 0.5635], ["Y", 0.4049, 0.8296, 0.5879], ["O", 0.063, 0.8646, 0.6562], ["O", 0.6682, 0.1491, 0.8721], ["O", 0.7777, 0.4351, 0.631], ["O", 0.8849, 0.1968, 0.6482], ["O", 0.5457, 0.7985, 0.7809], ["O", 0.9999, 0.0796, 0.7172], ["O", 0.6, 0.5366, 0.888], ["O", 0.7488, 0.5732, 0.8153], ["Y", 0.1386, 0.3405, 0.6048], ["O", 0.0937, 0.9006, 0.5335], ["Pr", 0.8923, 0.509, 0.5729], ["O", 0.7098, 0.2063, 0.4653], ["Y", 0.6993, 0.8971, 0.7551], ["O", 0.9999, 0.275, 0.9518], ["O", 0.0882, 0.7858, 0.7302], ["O", 0.328, 0.3184, 0.6192], ["O", 0.5166, 0.4575, 0.4743], ["O", 0.6303, 0.2313, 0.6721], ["Pr", 0.5733, 0.7159, 0.8441], ["Pr", 0.1358, 0.2203, 0.747], ["Pr", 0.5017, 0.2081, 0.7547], ["O", 0.7075, 0.6097, 0.6973], ["O", 0.0055, 0.2257, 0.8109], ["O", 0.4982, 0.2667, 0.5539], ["O", 0.4473, 0.7393, 0.9546], ["O", 0.9792, 0.6781, 0.5481], ["O", 0.6693, 0.2739, 0.793], ["O", 0.6869, 0.8605, 0.5324], ["Pr", 0.5114, 0.2514, 0.4885], ["O", 0.0388, 0.5384, 0.4679], ["O", 0.137, 0.1405, 0.6049], ["Y", 0.0586, 0.8031, 0.5925], ["O", 0.2613, 0.4554, 0.959], ["Y", 0.6655, 0.633, 0.6285], ["O", 0.4509, 0.6661, 0.5533], ["Y", 0.0451, 0.4094, 0.8285], ["Y", 0.8123, 0.1711, 0.824], ["O", 0.2018, 0.1594, 0.5255], ["O", 0.8384, 0.7305, 0.6193], ["O", 0.3164, 0.2793, 0.4591]]}, "definitions": "The barrier for holes is the channel's valence edge less the insulator's, and that for electrons is the insulator's conduction edge less the channel's. By our own rule, the glass's valence edge passes over one filled level for every 20 anions, which in oxides usually puts it 0.2 to 0.7 eV under the highest, and with nitrogen can put it further. Its conduction edge passes over up to as many empty levels that are spread over fewer than ten atoms.", "run_times": ["r²SCAN and HSE06 on the channel's crystal in our DFT code (8 atoms): 44 s on 16 vCPUs (Intel Xeon).", "melt, quench and vibrations of the glass with PET-MAD, 6 runs (95 atoms): 1,879 to 1,915 s each on 4 vCPUs (AMD EPYC).", "r²SCAN relaxation of the glass in our DFT code, 6 runs (95 atoms): 164 to 748 s each on 16 vCPUs (AMD EPYC, Intel Xeon).", "levels of the glass in our DFT code, once with HSE06 and twice with dielectric-dependent PBE0, 6 runs (95 atoms): 259 to 414 s each on 16 vCPUs (AMD EPYC).", "melt and quench of the insulator on the channel with PET-MAD, 10 runs (219 atoms): 438 to 1,446 s each on 16 vCPUs (AMD EPYC, Intel Xeon).", "r²SCAN relaxation of the stack in our DFT code, 10 runs (219 atoms): 310 to 546 s each on 16 vCPUs (AMD EPYC, Intel Xeon)."]}